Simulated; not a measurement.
{"formula": "Cs2Fe(SO4)2·2H2O", "space_group": "P-1", "property": "magnetic ground state among collinear orders", "method": {"name": "r²SCAN+U (U = 2.5 eV on Fe)", "program": "dft", "known_error": "On oxides and halides with a U in our tests, it told rightly whether a magnet has a net moment or is an antiferromagnet in 158 of 184, missed measured ordered moments by 0.3 μB on average, and gave an order to 10 of 11 that really have none. Its competing phases and elements may have used any of our builds. Put on one zero, their energies agreed within 0.13 meV per atom in nine of ten, but about one magnetic run in fifty ended in another state."}, "notes": ["The moments are spins alone, and a site's is that within a sphere whose radius is about 0.4 of its atom's shortest bond.", "In our tests on oxides, the gap in r²SCAN with a U missed measured ones by 0.5 eV on average, and was about as often too wide as too narrow."], "caution": "Some of these results are doubtful; see the notes after them.", "structure": {"cell": {"a": 5.345, "b": 7.414, "c": 8.068, "alpha": 117.79, "beta": 90.37, "gamma": 108.04}, "sites": [["Cs", "2i", 0.3125, 0.6996, 0.2549], ["Fe", "1a", 0, 0, 0], ["H", "2i", 0.1447, 0.9003, 0.681], ["H", "2i", 0.1605, 0.1655, 0.3742], ["S", "2i", 0.3586, 0.6922, 0.7836], ["O", "2i", 0.0033, 0.0436, 0.288], ["O", "2i", 0.1532, 0.7486, 0.9053], ["O", "2i", 0.2562, 0.4567, 0.6522], ["O", "2i", 0.3933, 0.2481, 0.088], ["O", "2i", 0.412, 0.8181, 0.6811]], "relaxed_in": "r²SCAN+U (U = 2.5 eV on Fe)", "starting_structure": "a calculated one from the Open Quantum Materials Database"}, "values": {"magnetic_order": "antiferromagnetic", "kind_of_order_is_decided_in_this_method": true, "net_moment_μB_per_formula_unit": 0.0, "site_moments_μB": {"Fe": [3.49, -3.49]}, "list_of_orders": [{"order": "the ground state's order (spins opposed in all of the Fe–Fe pairs at 5.34 Å, all at 7.41 Å and none at 8.02 Å)", "energy_meV_per_magnetic_atom": -2.8}, {"order": "spins opposed in all of the Fe–Fe pairs at 5.34 Å, none at 7.41 Å and all at 8.02 Å", "energy_meV_per_magnetic_atom": -2.8}, {"order": "spins opposed in all of the Fe–Fe pairs at 5.34 Å, none at 7.41 Å and none at 8.02 Å", "energy_meV_per_magnetic_atom": -2.7}, {"order": "spins opposed in all of the Fe–Fe pairs at 5.34 Å, all at 7.41 Å and all at 8.02 Å", "energy_meV_per_magnetic_atom": -2.7}, {"order": "parallel spins", "energy_meV_per_magnetic_atom": 0}]}, "ground_state": {"method": "r²SCAN+U", "program": "dft", "energy_above_hull_meV_per_atom": 3}, "notes_on_the_results": {"notes": ["By their coarse meshes of k-points, the list's energies can be several meV off.", "Started from a learned potential's guess instead, DFT relaxes the crystal into another form, with space group C2/m and 14.51 Å³ per atom, which is 7 meV per atom lower, and which the energy above the hull doesn't count. That form is antiferromagnetic, with moments of up to 3.50 μB within atomic spheres.", "Spins are opposed in all of the Fe–Fe pairs at 5.34 Å and in all at 7.41 Å. The spins form alternating (1 −1 1) layers, 4.4 Å apart.", "This is the lowest state found from 13 collinear starts. The list's distances and energies, per Fe, are from rougher runs with fewer k-points, on the structure relaxed from parallel spins. With the full k-points, and relaxed only where that promised a gain, this state lies 2.8 meV per Fe below parallel spins. Relaxing this order promised next to no gain, so its structure is the one to which the parallel start relaxed. The list leaves out further states, from −0.1 up.", "The electrons with a U may settle in several states, and this is the lowest that a search found in this cell."]}}